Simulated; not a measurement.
{"formula": "Ti4NbNi", "space_group": "P4/mmm", "property": "magnetocrystalline anisotropy and orbital moments", "method": {"name": "r²SCAN with spin–orbit coupling, in the projected form, by second variation, summed by tetrahedra", "program": "dft", "known_error": "On 20 ferromagnetic metals in our tests, given their measured structures and orders, it had the measured easy direction for 16 and the anisotropy constant within a factor of two for 10, but another order can reverse its sign. r²SCAN has no unique form for spins that can tilt. On 60 random magnets with small cells, in the DFT code but with smearing, older PAW data and coarser k-meshes, the spin–orbit part in its multicollinear form, which we trust less, differed from the projected form's by a median of 21%, and had the other sign for 6. In the projected form, second variation came within 10% of self-consistent runs for 56 of the 58 of those that had both."}, "notes": ["In the calculated order, spins are opposed in all of the Ni–Ni pairs at 2.95 Å and in none at 4.17 Å. The real crystal's pattern can be another.", "The anisotropy is for 0 K, and includes the dipolar energy. We haven't tested the orbital moments against measurements.", "An element's sites are numbered as they come in the structure."], "caution": "The crystal's structure or ground state is in some doubt; see the notes after the results.", "values": {"anisotropy_constant_MJ_per_m3": -0.0052, "anisotropy_energy_meV_per_magnetic_atom": -0.0031, "easy_plane_at_right_angles_to": "c", "direction_is_clear_of_the_k_point_error": true, "orbital_moments_μB": {"spins along c": {"Ti2": -0.003, "Ni": 0.008}, "spins along a": {"Ti2": -0.003, "Ni": 0.021}}}, "structure": {"cell": {"a": 2.947, "c": 11.092}, "sites": [["Ti", "2g", 0, 0, 0.3599], ["Ti", "2h", 0.5, 0.5, 0.1904], ["Nb", "1a", 0, 0, 0], ["Ni", "1d", 0.5, 0.5, 0.5]], "relaxed_in": "r²SCAN", "starting_structure": "a calculated one from the Alexandria database"}, "ground_state": {"method": "r²SCAN", "program": "dft", "energy_above_hull_meV_per_atom": 63, "magnetic_order": "antiferromagnetic", "kind_of_order_is_decided_in_this_method": false}, "notes_on_the_results": {"notes": ["Spin–orbit coupling is added to the collinear state by second variation. In r²SCAN the spin moments within atomic spheres are Ti2 ±0.13, Ni ±0.28 μB.", "The spins lie in the plane at right angles to c. Along c they cost 0.0031 meV per magnetic atom more, so K = −0.0052 MJ/m³, to within about 0.0014 from the k-points and how they are summed.", "In meV per magnetic atom, the energy along a less that along c is made of −0.0048 from spin–orbit coupling in second variation with smearing, +0.0008 from removing the smearing and +0.0009 from the dipolar fields between the atoms (without a sample's shape). Half the change in each element's spin–orbit energy is Ti −0.0006, Nb −0.0006, Ni −0.0035. That splits what two elements cause together equally between them, and would add up to the first part if second order were exact.", "Orbital moments are means over a site's atoms, projected on orthogonalised (Löwdin) atomic orbitals, in second variation, and positive where parallel to the atom's spin.", "The dipolar part is summed over the spin density of the run without spin–orbit coupling. It leaves out each atom's field on itself, taking an atom to be all the points that lie nearest to it.", "In its projected form, r²SCAN sees the spin density only along the direction that is being tested, so a tilt of the spins away from that direction has no exchange field.", "The finest k-mesh has 1,944 points. The directions' energies are summed on it by tetrahedra, which have no smearing but converge more slowly with the k-mesh. The density, the spin and orbital moments and the elements' shares have a Gaussian smearing of 0.1 eV. The PAW data and the cutoff, of 528 eV, are the defaults of the DFT code.", "The remaining notes are on the crystal's structure and ground state.", "The magnetic order is undecided, since the lowest states are too close to rank with confidence. DFT often gives a metal weak moments that the real one lacks, so this one's may not be real."]}, "run_times": {"this_property": ["r²SCAN single point (12 atoms, 243 k-points, spin-polarised): 33 s on 4 vCPUs (Intel Xeon).", "NumPy and SciPy, dipolar sum over the spin density: 7 s on 4 vCPUs (Intel Xeon).", "r²SCAN single point with force-theorem magnetic anisotropy, continued from the converged state (12 atoms, 243 k-points, 1,944-point k-mesh for the non-self-consistent bands, spin-polarised): 3.9 min on 4 vCPUs (Intel Xeon).", "Together these used 18 vCPU-minutes."]}}